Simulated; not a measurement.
{"formula": "Sr2NiRh3", "space_group": "R-3m", "property": "magnetic ground state among collinear orders", "method": {"name": "r²SCAN", "program": "dft", "known_error": "On metals of V to Ni other than oxides and halides in our tests, it told rightly whether a magnet has a net moment or is an antiferromagnet in 82 of 96, made strong magnets' net moments 14% too large on average, and gave moments to 13 of 22 that have no magnetic order. Its competing phases and elements may have used one too. Put on one zero, their energies agreed within 0.13 meV per atom in nine of ten, but about one magnetic run in fifty ended in another state."}, "notes": ["The moments are spins alone, and a site's is that within a sphere whose radius is about 0.4 of its atom's shortest bond.", "Moments that are too large can reverse the polarisation's sign, as they do in iron.", "In our tests r²SCAN made most magnetic metals' net moments too large, a few by over half. A weak moment can be several times too large, and even a large one may not be real."], "caution": "Some of these results are doubtful; see the notes after them.", "values": {"magnetic_order": "ferrimagnetic", "kind_of_order_is_decided_in_this_method": true, "net_moment_μB_per_formula_unit": 0.13, "magnetisation_T": 0.014, "site_moments_μB": {"Ni": [0.49, -0.49], "Rh": [0.09, 0.05, 0.01]}, "spin_polarisation_at_fermi_level_percent": -15, "list_of_orders": [{"order": "the ground state's order (spins opposed in 2/3 of the Ni–Ni pairs at 5.34 Å)", "energy_meV_per_magnetic_atom": -5.3}, {"order": "parallel spins (no moment on Ni and 0.2 μB on Rh)", "energy_meV_per_magnetic_atom": 0}, {"order": "no moments", "energy_meV_per_magnetic_atom": 1.7}]}, "structure": {"cell": {"a": 5.444, "c": 12.891}, "sites": [["Sr", "6c", 0, 0, 0.375], ["Ni", "3a", 0, 0, 0], ["Rh", "9d", 0.5, 0, 0.5]], "relaxed_in": "r²SCAN", "starting_structure": "a calculated one from the Alexandria database"}, "ground_state": {"method": "r²SCAN", "program": "dft", "energy_above_hull_meV_per_atom": 10}, "notes_on_the_results": {"notes": ["By their coarse meshes of k-points, the list's energies can be several meV off.", "The polarisation is averaged over about 0.1 eV, and is negative since it favours the minority spin.", "Spins are opposed in 2/3 of the Ni–Ni pairs at 5.32 Å and in 2/3 at 5.44 Å. DFT often gives a metal weak moments that the real one lacks, so this one's may not be real.", "This is the lowest state found from seven collinear starts. The list's distances and energies, per Ni, are from rougher runs with fewer k-points, on the structure relaxed from parallel spins. With the two compared states relaxed and with the full k-points, this state lies 6.6 meV per Ni below parallel spins."]}}